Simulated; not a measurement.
{"formula": "AgBi2SnSe5", "space_group": "Cmc2_1", "property": "band gap", "method": {"name": "HSE06, without phonons or spin–orbit coupling, but for the values that name the coupling", "program": "dft", "known_error": "In our tests HSE06 closed several narrow gaps, of up to 0.3 eV, and an optical one of 0.75 eV. A zero can also be false where the real crystal has a lower symmetry."}, "notes": ["The calculation keeps the crystal's symmetry, so it could miss a gap that needs orbitals or charges to order, or atoms to pair.", "The remaining notes are on the crystal's structure and ground state.", "r²SCAN+rVV10 puts Cu's and Ag's filled d levels too high, so such a compound's gap is typically 0.6 to 1.1 eV too narrow, and can close."], "values": {"band_gap_eV": 0.0, "band_gap_with_spin_orbit_eV": 0.0}, "structure": {"cell": {"a": 4.003, "b": 17.381, "c": 13.986}, "sites": [["Ag", "4a", 0, 0.061, 0], ["Bi", "4a", 0, 0.3659, 0.1876], ["Bi", "4a", 0, 0.4243, 0.792], ["Sn", "4a", 0, 0.2635, 0.43], ["Se", "4a", 0, 0.0023, 0.665], ["Se", "4a", 0, 0.1094, 0.4337], ["Se", "4a", 0, 0.2168, 0.0573], ["Se", "4a", 0, 0.2362, 0.7651], ["Se", "4a", 0, 0.4305, 0.3746]], "relaxed_in": "r²SCAN+rVV10", "starting_structure": "a calculated one from the Alexandria database"}, "ground_state": {"method": "r²SCAN+rVV10", "program": "dft", "energy_above_hull_meV_per_atom": 90, "band_gap_eV": 0.0, "band_gap_with_spin_orbit_eV": 0.0, "magnetic_order": "none"}, "notes_on_the_results": {"notes": ["When HSE06 is made self-consistent with spin–orbit coupling, there is still no gap."]}, "run_times": {"this_property": ["HSE06 single point with band energies (18 atoms, 40 k-points, bands at 11 k-points): 80 s on 32 vCPUs (Intel Xeon).", "HSE06 single point (18 atoms, 40 k-points): 64 s on 32 vCPUs (Intel Xeon).", "r²SCAN+SOC single point with band energies (18 atoms, 80 k-points, with a search for the band edges over many further k-points): 3.0 min on 16 vCPUs (Intel Xeon).", "HSE06+SOC single point with band energies (18 atoms, 40 k-points, bands at 5 k-points): 29 min on 8 vCPUs (Intel Xeon).", "r²SCAN single point (18 atoms, 20 k-points): 19 s on 4 vCPUs (Intel Xeon).", "r²SCAN single point (18 atoms, 180 k-points): 28 s on 16 vCPUs (Intel Xeon).", "r²SCAN single point with band energies (18 atoms, 120 k-points, bands at 122 k-points): 91 s on 16 vCPUs (Intel Xeon).", "Together these used 6.5 vCPU-hours."]}}